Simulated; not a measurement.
{"formula": "C6H12Cl2GeSe2", "space_group": "Cmc2_1", "property": "surface energy and band edges", "of": {"face": "(1 1 1)", "terminations": ["Cl, with Cl at 0.50 Å, H (out of HCl) at 0.79 Å, Se (out of HSe) at 1.00 Å and H at 1.17 Å beneath it as cut", "H (out of HSe), with Cl (out of HCl) at 0.21 Å, H at 0.79 Å, H at 0.87 Å and C at 1.07 Å beneath it as cut"]}, "method": {"name": "r²SCAN+rVV10 on a slab", "program": "dft"}, "notes": ["The cut isn't flat, but goes round some atoms.", "The cut breaks 2.2 Ge–Se (2.83 Å) bonds per nm², for the two new faces together.", "The slab's two sides differ, so its energy and stress are their means, and any pair of numbers is in the order of the terminations.", "The slab is bare and stoichiometric. A learned potential (PET-OMat) chose its cut.", "The remaining notes are on the crystal's structure and ground state.", "The gap in r²SCAN+rVV10 is typically 20 to 30% too narrow, by our tests."], "caution": "Some of these results are doubtful; see the notes after them.", "structure": {"cell": {"a": 8.985, "b": 11.466, "c": 10.561}, "sites": [["Ge", "4a", 0, 0.0764, -0.003], ["C", "4a", 0, 0.2236, 0.5844], ["C", "4a", 0, 0.4255, 0.2939], ["C", "8b", 0.1446, 0.3796, 0.3491], ["C", "8b", 0.1447, 0.2846, 0.6169], ["H", "4a", 0, 0.1423, 0.6398], ["H", "4a", 0, 0.1959, 0.4852], ["H", "4a", 0, 0.4017, 0.1932], ["H", "4a", 0, 0.4791, 0.7974], ["H", "8b", 0.1504, 0.2845, 0.3481], ["H", "8b", 0.1475, 0.3112, 0.716], ["H", "8b", 0.2394, 0.2274, 0.5983], ["H", "8b", 0.2389, 0.413, 0.2948], ["Se", "8b", 0.1866, 0.4297, 0.5239], ["Cl", "4a", 0, 0.0931, 0.2169], ["Cl", "4a", 0, 0.2727, 0.9522]], "relaxed_in": "r²SCAN+rVV10", "starting_structure": "a measured one from the Crystallography Open Database", "slab": {"atoms": 138, "thickness_A": 17.6, "surface_cell": {"a": 7.28, "b": 12.83, "gamma": 82.2}}}, "values": {"mean_surface_energy_J_per_m2": null, "ionisation_energy_eV": null, "electron_affinity_eV": null}, "ground_state": {"method": "r²SCAN+rVV10", "program": "dft", "energy_above_hull_meV_per_atom": 98, "magnetic_order": "none"}, "notes_on_the_results": {"notes": ["As cut, the slab has an electric field inside, from a polar cut or from charge that passes between its sides, and it wasn't relaxed. Another termination of this face needn't have one. Such a field tilts a slab's levels, and makes its energy depend on its thickness. So its figures are unreliable, and none is given as a value."], "on_the_method": {"known_error": "None applies, since it gives no value."}}, "run_times": {"this_property": ["The learned potential PET-OMat, first guess at the structure, which DFT may not use (46 atoms): 21 s on 4 vCPUs (Intel Xeon).", "The learned potential PET-OMat, screening and relaxations of candidate slabs, 7 runs: from 7 s (at most 128 atoms) to 14 min (at most 200 atoms, 8 faces) on 16 vCPUs, summing to 40 min.", "r²SCAN+rVV10 relaxation in a fixed cell, 6 runs (cell with vacuum): from 49 s (138 atoms, 4 k-points, 7 steps) to 2.5 min (138 atoms, 6 k-points, 10 steps) on 16 vCPUs, summing to 8.8 min.", "r²SCAN+rVV10 single point, 20 runs: from 9 s (46 atoms, 3×3×3 k-mesh) to 3.2 min (138 atoms, 64 k-points, cell with vacuum) on 16 vCPUs, summing to 13 min.", "r²SCAN+rVV10 single point with band energies, 4 runs: from 10 s (46 atoms, 24 k-points, bands at 1 k-point) to 93 s (138 atoms, 6 k-points, bands at 14 k-points, cell with vacuum) on 16 vCPUs, summing to 4.2 min.", "r²SCAN+rVV10 single point with band energies (46 atoms, 16 k-points, bands at 1 k-point): 21 s on 4 vCPUs (AMD EPYC).", "HSE06 single point with band energies (46 atoms, 24 k-points, bands at 2 k-points): 49 s on 32 vCPUs (Intel Xeon).", "HSE06 single point, 3 runs (92 atoms, 4 k-points, cell with vacuum): 78 s to 1.9 min each on 16 vCPUs (AMD EPYC), summing to 4.6 min.", "Together these used 19 vCPU-hours.", "These runs were for 7 cuts of its faces together."]}}